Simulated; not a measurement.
{"formula": "Na3OCl", "space_group": "Pm-3m", "property": "infrared spectrum", "method": {"name": "r²SCAN, from the harmonic vibrations at Γ and the Born charges", "program": "dft", "known_error": "In our tests of r²SCAN on 200 measured infrared and Raman lines of 41 crystals, half of the frequencies were within 1.6% and nine in ten within 7%, soft ones worst, but no intensity was compared with a measurement."}, "notes": ["By symmetry, the optical modes are 3T1u, seen in infrared spectra alone; and T2u, seen in neither.", "Only a few kinds of bond are examined in naming a mode's motion, so it may also stretch others.", "The lines are at their harmonic, transverse frequencies. Stability away from Γ wasn't calculated. Intensities are areas, averaged over directions and for a mole of the formula as it's written. A relative one has the largest as 100, and is null where symmetry forbids the line. Only the main shares of the kinetic energy are given.", "The remaining notes are on the crystal's structure and ground state.", "The gap in r²SCAN is typically 20 to 30% too narrow, by our tests."], "structure": {"cell": {"a": 4.466}, "sites": [["Na", "3c", 0, 0.5, 0.5], ["O", "1b", 0.5, 0.5, 0.5], ["Cl", "1a", 0, 0, 0]], "relaxed_in": "r²SCAN", "starting_structure": "a measured one from the Crystallography Open Database"}, "values": {"infrared_active_lines": 3, "strongest_line_cm-1": 421, "its_intensity_km_per_mol": 592, "total_intensity_km_per_mol": 1110, "highest_polar_longitudinal_frequency_cm-1": 478, "lines": [{"frequency_cm-1": 79, "symmetry": "T1u", "relative_intensity": 59, "raman_active": false, "kinetic_energy": "Cl 65%, Na 35%"}, {"frequency_cm-1": 91, "symmetry": "T2u", "relative_intensity": null, "raman_active": false, "kinetic_energy": "Na 100%"}, {"frequency_cm-1": 223, "symmetry": "T1u", "relative_intensity": 28, "raman_active": false, "kinetic_energy": "Na 69%, O 26%"}, {"frequency_cm-1": 421, "symmetry": "T1u", "relative_intensity": 100, "raman_active": false, "kinetic_energy": "O 60%, Na 40%", "motion": "stretches Na–O"}]}, "ground_state": {"method": "r²SCAN", "program": "dft", "energy_above_hull_meV_per_atom": 7, "magnetic_order": "none"}, "notes_on_the_results": {"notes": ["The Born charges, as means over directions and each element's atoms, are 1.01 for Na, −1.80 for O and −1.23 for Cl. A flat surface's strongest phonon polariton, at which the permittivity is −1, lies at 461 cm⁻¹."]}, "run_times": {"this_property": ["r²SCAN DFPT Γ-point phonons, permittivity and Born charges with their ground state (5 atoms, 256 k-points, further k-points of its own for the field's response): 31 s on 4 vCPUs (AMD EPYC)."]}}